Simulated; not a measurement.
{"formula": "Mg2HfO4", "space_group": "C2/m", "property": "point defect", "of": {"defect": "Al on Hf's site"}, "method": {"name": "r²SCAN supercell at one k-point, searched from several starting structures in PBEsol, relaxed in VASP, given its energies by single points in our DFT code, corrected for its size, and set against HSE06's band edges", "program": "VASP 6.6.1 for the supercells' structures, with our DFT code for their energies, our DFT code for the band edges and the permittivity, and pydefect 0.10.1 for the correction", "known_error": "Twenty-four acceptors' levels were 0.26 eV from measured ones on average, and mostly too deep, and localised holes were up to 0.8 eV too deep; formation energies were 0.5 eV off for Schottky and Frenkel pairs, nearly all in halides, and a like calculation of neutral oxygen vacancies was 0.8 eV off. All those tests but the oxygen vacancies' had VASP's energies for the supercells, and not our DFT code's. The cells weren't relaxed again in our DFT code, which would usually change the energies only slightly. A capture's relaxation and emission peak are more sensitive to that."}, "notes": ["Charges from +1 to −1 were calculated, in a supercell of 63 atoms whose images lie 9.8 Å apart. There, at one mean-value k-point, away from Γ, VASP relaxed ten defect structures with PBEsol, and then, with r²SCAN, the best at each charge that the defect held. A relaxation stops, often at its first step in the second functional, once it is predicted to gain under 4 meV more in the first or 8 meV in the second, and that gain is counted. One that runs out of steps may have up to 50 meV left. The size correction (after Kumagai and Oba) uses a static permittivity of 5.6 to 19.1 by axis.", "The remaining notes are on the crystal's structure and ground state.", "The gap in r²SCAN is typically 20 to 30% too narrow, by our tests."], "caution": "Some of these results are doubtful; see the notes after them.", "structure": {"cell": {"a": 10.979, "b": 3.302, "c": 5.133, "beta": 106.39}, "sites": [["Mg", "4i", 0.3538, 0, 0.4777], ["Hf", "2a", 0, 0, 0], ["O", "4i", 0.1628, 0, 0.3217], ["O", "4i", 0.4478, 0, 0.2057]], "relaxed_in": "r²SCAN", "starting_structure": "a calculated one from the Alexandria database"}, "values": {"host_band_gap_eV": 5.49, "stable_charges": [0, -1], "further_charges_may_be_stable": true, "transition_levels": [{"charges": "0/-1", "above_valence_band_eV": 1.57, "below_conduction_band_eV": 3.91, "kind": "hole localised at the defect"}], "formation_energy_with_fermi_level_at_valence_band_top_eV": {"0": 2.17, "-1": 3.75}, "formation_energy_with_fermi_level_in_mid_gap_eV": 1.0, "growth_for_these_energies": {"favours_the_defect": "most", "chemical_potentials_from_elements_at_0_K_eV": {"Al": -6.77, "Hf": -9.21}, "in_equilibrium_with": ["the phases into which the crystal would decompose, in its place", "O₂ gas at 1000 K and 1 bar", "solid HfO₂ from the Materials Project", "solid MgO from the Materials Project", "solid MgAl₂O₄ from the Materials Project"]}, "unpaired_electrons": {"0": 1, "-1": 0}, "capture_of_a_carrier": {"charge_before": 0, "captures": "electron", "zero_phonon_line_eV": 3.91, "relaxation_energy_eV": 1.57, "mean_phonon_energy_meV": 54, "huang_rhys_factor": 29.1, "classical_barrier_to_nonradiative_capture_eV": 0.87, "emission_peak_if_radiative_eV": 2.34, "emission_width_at_300_K_eV": 0.78}}, "ground_state": {"method": "r²SCAN", "program": "our DFT code", "energy_above_hull_meV_per_atom": 90, "magnetic_order": "none"}, "notes_on_the_results": {"notes": ["Aligned by the mean electrostatic potential, HSE06's valence-band top lies 0.76 eV below r²SCAN's, and its conduction-band bottom 0.26 eV above r²SCAN's, whose gap is 4.46 eV with the supercell's settings. These values leave out spin–orbit coupling, which hardly changes the ground state's gap. Unless it is said below, a deep level stays put while those edges move, so its depth changes by that edge's shift.", "The formation energies and levels are from single points in our DFT code with r²SCAN, at the same k-point, on the structures that VASP relaxed: the perfect cell's and the defect's at charges of +1, 0 and −1, and also as the trapped hole distorts it. The elements' energies are our DFT code's too, as the chemical potentials are. The structures, the spins, the orbitals that decide which states count and the relaxation that follows a capture are VASP's. So are r²SCAN's own gap and band edges above, and the energy by which the perfect crystal traps a carrier, which therefore compares only roughly with the energies here.", "At the level (0/−1) the hole is localised on a single O (one with 1 Al, 1 Hf and 2 Mg neighbours). Its energy is taken from the orbital that it empties, in the distorted cell with that orbital filled, since r²SCAN would spread it out, and moves with the valence-band top from r²SCAN to HSE06. It isn't known whether the defect can turn positive, since no starting structure put a second hole into the first one's distortion.", "At a charge of −1, it has 6 O at 1.90 to 2.10 Å, where Hf had 6 O at 2.06 to 2.12 Å. At a charge of 0 the defect has the localised hole. 73% of its orbital is on one O, with 15% on another O nearby. The first O's 2 bonds to Mg, of 1.95 to 2.18 Å, lengthen by between 0.07 and 0.33 Å, its bond to Al, of 2.08 Å, shortens by 0.07 Å, and its bond to Hf, of 2.10 Å, lengthens by 0.30 Å. The O moves 0.27 Å relative to those neighbours.", "These energies put the crystal 90 meV per atom above its competing phases of other formulas, so it is taken as level with them, which narrows the chemical potentials' range or fixes them.", "At a charge of 0 the defect can capture an electron from the conduction-band bottom, which frees 3.91 eV. The atoms then move, by 3.2 amu^½ Å in mass-weighted distance, and give 1.57 eV to phonons, so the emission peaks at 2.34 eV. Of that relaxation, 0.50 eV is the correction for the cell's size, mostly for the ions' polarisation beyond it. The motion and its forces are only those within the cell. By the forces that set off that motion, the phonons' mean energy is 54 meV, and so the Huang–Rhys factor is 29. That makes the band 0.69 eV wide at half its height in the cold, and 0.78 eV at 300 K. The two states' parabolas cross 0.87 eV up, which is the classical barrier to capture without light. Any error in HSE06's gap passes into these energies. Stiff modes rule the phonons' mean energy, so the Huang–Rhys factor is a lower bound. The electron is taken from its band's edge, though by this method it first traps itself in this crystal, by 0.19 eV, which would lower the zero-phonon line by as much. In our tests in GaN, this method's emission peaks were 0.15 to 0.9 eV too low.", "These further numbers aren't settled. A state at a charge of +1 isn't counted, since this method can't put a further, loosely held hole on the same footing as the trapped first one. If it is counted, then by r²SCAN's own states, at +1, 0 and −1, without the trapped one, (+1/0) lies 0.55 eV above the valence-band top.", "By this method a hole also traps itself in the perfect crystal, by 0.77 eV, so no more than the rest of its depth binds it to the defect.", "O₂ is taken as no richer than at 1000 K and 1 bar, and all else is at 0 K. With the Fermi level less than 1.74 eV below the conduction-band bottom its energy is below zero, so it would form until it had pushed the Fermi level back. No growth is in equilibrium with so unstable a crystal. Its own atoms' chemical potentials are on average 0.09 eV higher than those that are used, and one element's may be many times that, which would shift the formation energies, but not the levels.", "Only the nearest neighbours are listed, so longer bonds may be left out. HSE06 often makes so wide a gap too narrow, by a few tenths of an eV or, in the widest, by over 2 eV, so levels may lie further from one edge or both than is given, and one just inside the true gap may be missed. The edges' error also passes into the formation energies of charged states, and of those with a shallow or localised carrier."]}, "run_times": {"this_property": ["Our DFT code, r²SCAN single point (7 atoms, 120 k-points): 6 s on 4 vCPUs (AMD EPYC).", "Our DFT code, HSE06 single point with band energies (7 atoms, 72 k-points, bands at 1 k-point): 24 s on 16 vCPUs (AMD EPYC).", "Our DFT code, r²SCAN single point with band energies (7 atoms, 225 k-points, bands at 4 k-points): 8 s on 4 vCPUs (AMD EPYC).", "Our DFT code, r²SCAN DFPT Γ-point phonons, permittivity and Born charges with their ground state (7 atoms, 120 k-points, further k-points of its own for the field's response): 14 s on 16 vCPUs (AMD EPYC).", "pydefect, finite-size charge corrections, 19 runs: 2 to 5 s each on 4 vCPUs, summing to 59 s.", "Our DFT code, r²SCAN single point, 5 runs (63 atoms, 1 k-point): from 19 s to 69 s (spin-polarised, charged cell) on 4 vCPUs (Intel Xeon), summing to 4.5 min.", "Our DFT code, r²SCAN single point with band energies (7 atoms, 225 k-points, bands at 19 k-points): 22 s on 4 vCPUs (Intel Xeon).", "Its runs, timed or not, include those on the perfect crystal, and any on an element, but not those behind its hull of competing phases."]}}